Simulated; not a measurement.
{"formula": "V6GaP", "space_group": "Pm-3", "property": "plasma frequency and Fermi velocity", "method": {"name": "r²SCAN", "program": "The DFT code and BoltzTraP2 26.3.1", "known_error": "In our tests on 28 metals, its plasma frequencies missed the measured ones by 13% in the median and were mostly too high, most of all in the magnets Fe and FeSn, at 1.7 and 2.6 times the measured."}, "notes": ["BoltzTraP2 interpolated the bands from 121 irreducible k-points. The sums over the Fermi surface are at 300 K, without spin–orbit coupling. The plasma frequency is Drude's, unscreened. All electrons are taken to have one mean free path λ, which isn't calculated. Correlations that make electrons heavier are left out.", "These are the figures of the magnetic order that is given, and can change much with that order."], "caution": "The crystal's structure or ground state is in some doubt; see the notes after the results.", "values": {"plasma_frequency_eV": 3.46, "rms_fermi_velocity_1e5_m_per_s": 2.34, "resistivity_times_mean_free_path_1e-16_ohm_m2": 10.5, "spin_polarisation_of_current_percent": -6}, "structure": {"cell": {"a": 4.679}, "sites": [["V", "6f", 0.2587, 0, 0.5], ["Ga", "1a", 0, 0, 0], ["P", "1b", 0.5, 0.5, 0.5]], "relaxed_in": "r²SCAN", "starting_structure": "a calculated one, made by putting other elements into a structure from the Materials Project or the Crystallography Open Database and relaxing it with the learned potential PET-OMat"}, "ground_state": {"method": "r²SCAN", "program": "dft", "energy_above_hull_meV_per_atom": 44, "magnetic_order": "ferromagnetic", "kind_of_order_is_decided_in_this_method": false}, "notes_on_the_results": {"notes": ["The mean plasma frequency is 2.37 eV for the majority spin and 2.52 eV for the minority spin, which add in squares. In these sums the two spins have 0.33 and 0.74 states per eV and atom, with root-mean-square velocities of 2.88 and 2.05 × 10⁵ m/s. With one relaxation time, the current's spin polarisation is 6%, in favour of the minority spin.", "The remaining notes are on the crystal's structure and ground state.", "The magnetic order is undecided, since the lowest states are too close to rank with confidence. DFT often gives a metal weak moments that the real one lacks, so this one's may not be real."]}, "run_times": {"this_property": ["r²SCAN single point with band energies (8 atoms, 864 k-points, bands at 48 k-points, spin-polarised): 22 s on 4 vCPUs (AMD EPYC).", "r²SCAN single point with band energies, 2 runs (8 atoms, 864 k-points, spin-polarised): 11 s (bands at 121 k-points) and 18 s (bands at 320 k-points) on 16 vCPUs (AMD EPYC).", "BoltzTraP2, band interpolation and Boltzmann transport, 2 runs (8 atoms, 16 bands): 8 s (48 irreducible k-points) and 10 s (121 irreducible k-points) on 4 vCPUs (Intel Xeon).", "Together these used 10 vCPU-minutes."]}}